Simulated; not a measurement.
{"formula": "PdAl", "space_group": "Pm-3m", "property": "relaxed structure and ground state", "method": {"name": "r²SCAN+rVV10", "program": "dft", "in_general": "The crystal is relaxed with density functional theory in a plane-wave PAW code, using r²SCAN+rVV10, with spin. That is r²SCAN, a meta-GGA functional, with the nonlocal rVV10 term for dispersion forces. DFT starts from a learned potential's guess (PET-MAD or PET-OMat) where that lies near the starting structure, and from the starting structure too where the guess goes far. A few collinear magnetic orders are tried wherever a moment survives, and the relaxation keeps the starting symmetry unless such an order lowers it. All this is at 0 K, for perfectly ordered crystals, without zero-point energy, spin–orbit coupling or a Hubbard U."}, "values": {"volume_Å3_per_atom": 14.1, "density_g_per_cm3": 7.86, "formation_energy_eV_per_atom": -0.886, "cohesive_energy_eV_per_atom": 4.98, "band_gap_eV": 0.0, "magnetic_order": "none"}, "structure": {"cell": {"a": 3.044}, "sites": [["Pd", "1a", 0, 0, 0], ["Al", "1b", 0.5, 0.5, 0.5]], "relaxed_in": "r²SCAN+rVV10", "starting_structure": "a calculated one from the Materials Project", "before_relaxation": {"space_group": "Pm-3m", "cell": {"a": 3.051}, "sites": [["Pd", "1a", 0, 0, 0], ["Al", "1b", 0.5, 0.5, 0.5]]}}, "notes_on_the_results": {"notes": ["Relaxed PdAl: space group Pm-3m, 2 atoms in the primitive cell, 14.10 Å³ per atom, 7.86 g/cm³", "Neighbours: Pd has 8 Al at 2.64 Å and 6 Pd at 3.04 Å. Al has 8 Pd at 2.64 Å and 6 Al at 3.04 Å.", "Formation energy: −0.886 eV per atom, from fcc Pd (space group Fm-3m, ferromagnetic in r²SCAN+rVV10, unlike the real metal; the moments lower it by about 10 meV per atom) and fcc Al (space group Fm-3m).", "Magnetism: no moments. No lower state came from starting with parallel spins.", "Band gap (r²SCAN+rVV10): none, so it is a metal. The density of states at the Fermi level, averaged over about 0.1 eV, is 0.30 per eV per atom."]}, "run_times": {"this_calculation": ["r²SCAN+rVV10 single point, 4 runs (2 atoms): from 5 s to 6 s (both of those: 2,048 k-points, spin-polarised, light settings) on 4 vCPUs, summing to 23 s.", "r²SCAN+rVV10 relaxation, 2 runs (2 atoms): 11 s (3,456 k-points, 6 steps) and 12 s (8,788 k-points, 4 steps) on 4 vCPUs (Intel Xeon).", "r²SCAN+rVV10 single point with band energies (2 atoms, 1,458 k-points, bands at 248 k-points): 7 s on 4 vCPUs (Intel Xeon).", "Together these used 3.5 vCPU-minutes."]}}